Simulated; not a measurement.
{"formula": "Ni5ZnAl4", "space_group": "P4/mmm", "property": "electric field gradients and quadrupole couplings", "method": {"name": "r²SCAN", "program": "dft", "known_error": "In our tests on 74 crystals, 83 quadrupole couplings of various elements lay typically 10% from the measured ones, and within 25% four times in five, though small ones can be far off."}, "notes": ["The gradients are for atoms at rest. Vzz is the tensor's principal value of largest size. A coupling is the size of eQVzz/h, for the isotope's tabulated quadrupole moment Q (Stone, IAEA, INDC(NDS)-0833, 2021). A site's number counts its element's sites in the structure's order."], "caution": "Some of these results are doubtful; see the notes after them.", "values": {"sites": {"Ni1": {"Vzz_1e21_V_per_m2": null}, "Ni2": {"Vzz_1e21_V_per_m2": null}, "Ni3": {"Vzz_1e21_V_per_m2": null}, "Zn": {"Vzz_1e21_V_per_m2": -0.29, "asymmetry": 0.0, "isotope": "67Zn", "quadrupole_coupling_size_MHz": 0.87, "highest_NQR_line_MHz": 0.261}, "Al1": {"Vzz_1e21_V_per_m2": -0.03}, "Al2": {"Vzz_1e21_V_per_m2": 0.08, "asymmetry": 0.0, "Vzz_axis": "along c", "isotope": "27Al", "quadrupole_coupling_size_MHz": 0.3, "highest_NQR_line_MHz": 0.09}}}, "structure": {"cell": {"a": 2.859, "c": 14.312}, "sites": [["Ni", "1a", 0, 0, 0], ["Ni", "2g", 0, 0, 0.2005], ["Ni", "2g", 0, 0, 0.3981], ["Zn", "1d", 0.5, 0.5, 0.5], ["Al", "2h", 0.5, 0.5, 0.1003], ["Al", "2h", 0.5, 0.5, 0.301]], "relaxed_in": "r²SCAN", "starting_structure": "a calculated one from the Alexandria database"}, "ground_state": {"method": "r²SCAN", "program": "dft", "energy_above_hull_meV_per_atom": 1, "magnetic_order": "none"}, "notes_on_the_results": {"notes": ["In 10²¹ V/m², Vzz comes out as −0.1 (asymmetry 0.00) at Ni1, −0.08 (asymmetry 0.00) at Ni2 and +0.01 (asymmetry 0.00) at Ni3. That isn't given as a value, since it changes much with the k-points.", "At Al1, a coarser mesh of k-points changes the gradient by 36%.", "At Al2, a coarser mesh of k-points changes the gradient by 9%.", "By Löwdin's projections, Al1's p orbital along the axis of Vzz holds 0.83 electrons, and the two across it 0.82 each on average; Al2's p orbital along the axis of Vzz holds 0.92 electrons, and the two across it 0.83 each on average. These counts move charge from anions to cations, so they compare only between sites with like neighbours, and to about 0.03 electron. In our tests an imbalance of under 0.2 electron followed the gradient poorly.", "At Zn, a coarser mesh of k-points may change the gradient by up to a quarter, or by 0.04 × 10²¹ V/m² where it is small.", "At Al1 the asymmetry comes out as 0.00, with Vzz along c, and 27Al's coupling and highest NQR line as 0.122 and 0.036 MHz. Only Vzz is given as a value, and it shows only that the gradient is near zero, since in a metal so small a one may be mostly the k-mesh's noise."]}, "run_times": {"this_property": ["r²SCAN single point with electric field gradients (10 atoms, 3,136 k-points): 27 s on 16 vCPUs (AMD EPYC).", "r²SCAN single point with electric field gradients (10 atoms, 1,536 k-points): 31 s on 4 vCPUs (AMD EPYC).", "r²SCAN single point (10 atoms, 864 k-points): 29 s on 4 vCPUs (AMD EPYC).", "Together these used 11 vCPU-minutes."]}}